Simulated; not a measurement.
{"formula": "Rh", "space_group": "Fm-3m", "property": "relaxed structure and ground state", "method": {"name": "optB88-vdW", "program": "VASP 6.6.1", "in_general": "The crystal is relaxed with density functional theory in VASP, a plane-wave PAW code, using optB88-vdW, a nonlocal van der Waals functional, with spin. DFT starts from a learned potential's guess (PET-MAD or PET-OMat) where that lies near the starting structure, and from the starting structure too where the guess goes far. A few collinear magnetic orders are tried wherever a moment survives, and the relaxation keeps the starting symmetry unless such an order lowers it. All this is at 0 K, for perfectly ordered crystals, without zero-point energy, spin–orbit coupling or a Hubbard U. VASP gives the energies, forces and stresses, and our own optimiser moves the atoms and the cell, with the stress corrected for the finite cutoff."}, "structure": {"cell": {"a": 3.833}, "sites": [["Rh", "4a", 0, 0, 0]], "relaxed_in": "optB88-vdW", "starting_structure": "a measured one from the Crystallography Open Database", "before_relaxation": {"space_group": "Fm-3m", "cell": {"a": 3.803}, "sites": [["Rh", "4a", 0, 0, 0]]}}, "values": {"volume_Å3_per_atom": 14.07, "density_g_per_cm3": 12.14, "formation_energy_eV_per_atom": 0.0, "band_gap_eV": 0.0, "magnetic_order": "none"}, "measured": ["Measured at an unlisted temperature: a = 3.803 Å (Wyckoff, Crystal Structures, volume 1, 1963; COD 9008482). The relaxed volume is 2.4% larger."], "notes_on_the_results": {"notes": ["Relaxed Rh: space group Fm-3m, 1 atom in the primitive cell, 14.07 Å³ per atom, 12.14 g/cm³", "Neighbours: Rh has 12 Rh at 2.71 Å [cuboctahedron].", "Formation energy: 0.000 eV per atom, from fcc Rh (space group Fm-3m).", "Magnetism: no moments. No lower state came from starting with parallel or opposed spins.", "Band gap (optB88-vdW): none, so it is a metal. The density of states at the Fermi level, averaged over about 0.1 eV, is 1.34 per eV per atom."]}, "run_times": {"this_calculation": ["VASP, optB88-vdW single point, 5 runs (light settings): from 8 s (1 atom, 14×14×14 k-mesh) to 30 s (2 atoms, 1,372 k-points, spin-polarised) on 16 vCPUs, summing to 97 s.", "The learned potential PET-OMat, finite-difference Hessian to precondition DFT's relaxation, 2 runs (1 atom): 10 to 13 s each on 4 vCPUs (Intel Xeon).", "VASP, optB88-vdW relaxation, 2 runs (1 atom, 3 steps): 30 s (15×15×15 k-mesh) and 43 s (20×20×20 k-mesh) on 16 vCPUs.", "VASP, optB88-vdW single point with band energies (1 atom, 15×15×15 k-mesh, bands at 232 k-points): 28 s on 16 vCPUs (Intel Xeon).", "Together these used 54 vCPU-minutes."]}}